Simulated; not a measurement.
{"property": "formation energy and charge levels of a defect in a 2D semiconductor or insulator", "host": "monolayer WS₂ (2H)", "formula": "WS2", "defect": "B on a site of W", "symbol": "B_W", "series": ["Atoms on a site of W, in monolayer WS₂, with what is put in changing", "Monolayers with B on the site of a cation, with the host changing"], "method": "Plane-wave PAW DFT in our DFT code, on a free-standing monolayer that repeats only in its plane, with no symmetry and no vibrations. r²SCAN+rVV10 made 94 rough relaxations in a cell of 48 sites at one k-point, from different sites, remade bonds, random moves and net spins, and from the lowest neutral shapes among 120 relaxations in a learned potential. The search had no starts from the learned potential PET-MAD. In 3,051 other cases its starts gave a neutral form over 0.1 eV (4% of a typical gap) below the other first starts' in 1.0%, and such a form of another defect in 2.4%. That test covered only neutral states. r²SCAN+rVV10 relaxed the lowest few at each charge in the main cell of 108 sites at Γ, and HSE06, which has no dispersion here, relaxed the lowest few of those, and each charge's shape at the next. r²SCAN+rVV10 also tried HSE06's lowest. rev-vdW-DF2 relaxed only r²SCAN+rVV10's lowest, or failing that HSE06's. Each of these three functionals has its own lattice, which is held. Forces were brought under 0.025 eV/Å. The charges from −2 to +2 were tried. The screened hybrid is a single point on HSE06's structure. It is r²SCAN with a share of exact exchange that follows the sheet's calculated screening, from 7% at short range to 100% at long range. Spin–orbit coupling is only in the values that name it, which are single points with any moment along the normal. Each listed charge's lowest state in the main cell was tested by our DFT code's search for lower electronic states. A charged cell is corrected to a lone defect by our own form of the dielectric-slab correction (after Komsa and others, Phys. Rev. X 4, 031044), with r²SCAN+rVV10's static polarisabilities and the far atoms' potentials.", "lab_check_and_known_error": "This kind missed its lab check for levels, sites and ionisation energies, and passed it for the type of doping. The levels were measured by tunnelling in Mo and W dichalcogenides on substrates, while these sheets are free, and are themselves uncertain by 0.1 to 0.35 eV. With spin–orbit shifts added, HSE06's one-electron levels missed 21 measured depths by 0.30 eV on average (14% of the gap, against a mark of 10%), mostly by being shallower, and ordered 87% of clearly different pairs rightly. Its charge transition levels missed 12 by 0.29 eV (15%), the screened hybrid's by 0.27 (14%), and both ordered only 55% rightly. HSE06 had the measured type of doping in 24 of 26 cases, and the site, shape or spin in 10 of 14, some of them measured on thicker crystals, and two hosts' ionisation energies missed by 3% on average. Before doubtful measurements were set aside those were 25 of 29, 10 of 15 and, for three hosts, 6%. No formation energy was checked against a measurement. In r²SCAN+rVV10, and mostly in Mo and W dichalcogenides, a cell about twice as large moved formation energies and levels by 0.02 eV on average (under 1% of the mean energy or gap), though a shallow carrier's can move by 0.2. In that functional VASP repeated 49 formation energies to 0.02 eV on average (0.7% of their mean size), and 99 levels to under 0.01 eV (0.3% of the gap). In 59 cases from across this kind, a search with three times the starts found an HSE06 state that was over 0.1 eV lower (4% of a typical gap) at 10 of 195 charges, by up to 0.85 eV, though at none in a Mo or W dichalcogenide.", "definitions": "A defect counts as named while its guests stay near their sites and no other atom leaves its own by most of a bond. Other defects of the same atoms, such as swaps, weren't searched in full. Charge transition levels are thermodynamic, between the lowest shapes and spins found at each charge, and include the weakly screened energy of charging a sheet in vacuum. Of the band gaps, only the screened hybrid's and G₀W₀'s have that energy too, so a level just beyond another method's edge (a negative depth) can be inside a free sheet's gap. The screened hybrid's depths can be a few tenths of an eV too large, as its gap is mostly wider than G₀W₀'s and lacks spin–orbit coupling. A substrate or a dielectric would narrow the gap, and make donors and acceptors shallower. A carrier spreads over the cell if its mean weight on the outer half of the atoms is over 60% of that on all. A charge that is only such a carrier isn't counted, and a method that doesn't hold a charge has no value for its levels. A defect that is positive at mid-gap acts as a donor, and one that is negative as an acceptor, while a neutral one may still be a deep trap. There two charges are given where a level lies within 0.1 eV, and a neutral defect's spread carrier counts as given up. The screening length is 2π times the in-plane polarisability. One-electron levels are Kohn–Sham eigenvalues above that method's valence band, aligned by the far atoms with no charge correction. They're among the ten bands on either side of the last filled one, less those that spread over the cell. Without spin or spin–orbit coupling each holds two electrons. HSE06's solid reservoirs have r²SCAN+rVV10's cells, which are scaled to its own minimum unless they hold layers, chains or molecules. In a limit that is rich in one of the host's elements, the monolayer sets the other's, and no further compound is considered. A method in which the monolayer is unstable against its elements has no such limits. Heights count from the bent sheet, and nearest atoms are in Å from the defect's middle, with z along the normal. Moments are Hirshfeld's. A small v is a vacancy.", "notes": ["B_W(+1) has opposed moments in HSE06, which favours them, so it may be a broken-symmetry stand-in for the true spin state. Its largest moment is 0.4 μB there, and 0.0 in r²SCAN+rVV10, where a search found a state only 17 meV lower, probably with moments.", "In r²SCAN+rVV10 the level to the charge +2 lies well inside the valence band, and isn't listed.", "In HSE06 the charge -2 is stable over less than 0.15 eV, which is within the method's error."], "host_values": {"lattice_constants_Å": {"HSE06": [3.159], "r²SCAN+rVV10": [3.17], "rev-vdW-DF2": [3.173]}, "bonds_in_HSE06_Å": {"W–S": [2.4]}, "band_gap_eV": {"HSE06": 2.36, "screened hybrid": 2.93, "r²SCAN+rVV10": 1.97, "rev-vdW-DF2": 1.86, "r²SCAN+rVV10 with spin–orbit coupling": 1.71, "G₀W₀ from r²SCAN, on HSE06's structure": 2.7}, "valence_band_from_the_vacuum_eV": {"HSE06": -6.11, "screened hybrid": -6.43, "r²SCAN+rVV10": -5.95, "rev-vdW-DF2": -5.93, "r²SCAN+rVV10 with spin–orbit coupling": -5.72}, "static_screening_length_in_r²SCAN+rVV10_Å": 37.7, "formation_energy_eV_per_formula_unit": {"HSE06": -2.74, "r²SCAN+rVV10": -2.55, "rev-vdW-DF2": -2.49}}, "formation_energy_when_neutral_eV": {"from α-B and bcc W": {"HSE06": 5.69, "r²SCAN+rVV10": 5.3, "rev-vdW-DF2": 5.09}, "on the two limits": "They are lower bounds, since a guest's own compounds with the host's elements may form first, which can raise them by several eV.", "W-rich, with B from α-B": {"HSE06": 5.69, "r²SCAN+rVV10": 5.3, "rev-vdW-DF2": 5.09}, "S-rich, with B from α-B": {"HSE06": 2.95, "r²SCAN+rVV10": 2.75, "rev-vdW-DF2": 2.6}}, "charge_with_the_Fermi_level_at_mid_gap": {"HSE06": "0 or -1", "screened hybrid": "0 or -1", "r²SCAN+rVV10": "0 or -1", "rev-vdW-DF2": "0 or -1"}, "charges_stable_within_the_gap": {"HSE06": [1, 0, -1, -2], "screened hybrid": [1, 0, -1, -2]}, "charge_transition_levels": [{"transition": "(+1/0)", "from_the_vacuum_eV": {"HSE06": -5.88, "screened hybrid": -5.9, "r²SCAN+rVV10": -5.91, "rev-vdW-DF2": -5.91, "r²SCAN+rVV10 with spin–orbit coupling": -5.86}, "above_the_valence_band_eV": {"HSE06": 0.23, "screened hybrid": 0.53, "r²SCAN+rVV10": 0.04, "rev-vdW-DF2": 0.02, "r²SCAN+rVV10 with spin–orbit coupling": -0.14}, "below_the_conduction_band_eV": {"HSE06": 2.13, "screened hybrid": 2.4, "r²SCAN+rVV10": 1.93, "rev-vdW-DF2": 1.84, "r²SCAN+rVV10 with spin–orbit coupling": 1.85}}, {"transition": "(0/-1)", "from_the_vacuum_eV": {"HSE06": -4.92, "screened hybrid": -4.91, "r²SCAN+rVV10": -4.88, "rev-vdW-DF2": -4.95, "r²SCAN+rVV10 with spin–orbit coupling": -4.85}, "above_the_valence_band_eV": {"HSE06": 1.2, "screened hybrid": 1.52, "r²SCAN+rVV10": 1.08, "rev-vdW-DF2": 0.98, "r²SCAN+rVV10 with spin–orbit coupling": 0.87}, "below_the_conduction_band_eV": {"HSE06": 1.16, "screened hybrid": 1.41, "r²SCAN+rVV10": 0.9, "rev-vdW-DF2": 0.88, "r²SCAN+rVV10 with spin–orbit coupling": 0.84}}, {"transition": "(-1/-2)", "from_the_vacuum_eV": {"HSE06": -3.77, "screened hybrid": -3.78, "r²SCAN+rVV10": -3.77, "rev-vdW-DF2": -3.78, "r²SCAN+rVV10 with spin–orbit coupling": -3.76}, "above_the_valence_band_eV": {"HSE06": 2.35, "screened hybrid": 2.65, "r²SCAN+rVV10": 2.18, "rev-vdW-DF2": 2.15, "r²SCAN+rVV10 with spin–orbit coupling": 1.96}, "below_the_conduction_band_eV": {"HSE06": 0.02, "screened hybrid": 0.28, "r²SCAN+rVV10": -0.21, "rev-vdW-DF2": -0.28, "r²SCAN+rVV10 with spin–orbit coupling": -0.25}}], "agreement_of_the_methods": "HSE06, r²SCAN+rVV10 and rev-vdW-DF2 agree on the sign of the formation energy from the elements, and span 0.60 eV, or 11% of the largest. HSE06, screened hybrid, r²SCAN+rVV10 and rev-vdW-DF2 agree on its charge at mid-gap, though a level lies close to there. From the vacuum, the 4 functionals' (+1/0) levels span 0.03 eV, or 1% of HSE06's gap. From the vacuum, the 4 functionals' (0/-1) levels span 0.07 eV, or 3% of HSE06's gap. From the vacuum, the 4 functionals' (-1/-2) levels span 0.01 eV, or 0% of HSE06's gap.", "states": [{"charge": 1, "method": "HSE06", "net_spin_μB": 0, "structure": "One S lies 0.72 Å inwards and 0.68 Å sideways from a site of S, with 1 B at 1.93 Å and 2 W at 2.46 Å. One B lies 0.91 Å along the normal and 0.26 Å sideways from a site of W, with 4 S at 1.90, 1.93 and 1.95 (×2) Å. From it, that site's other neighbours are 2 S at 3.29 Å. Those two sites are 2.40 Å apart.", "largest_moments_μB": ["W -0.37", "W 0.37", "W 0.27", "W -0.27"], "Bader_charges_e": ["S -0.84", "B +1.55"], "one_electron_levels_in_the_gap_eV": {"HSE06": ["0.88: up, empty, 62% on W, 37% on S", "1.11: up, empty, 54% on W, 44% on S", "2.23: up, empty, 74% on W, 25% on S", "0.88: down, empty, 62% on W, 37% on S", "1.11: down, empty, 54% on W, 44% on S", "2.23: down, empty, 74% on W, 25% on S"], "r²SCAN+rVV10 with spin–orbit coupling": ["0.30 (×2): empty", "0.53 (×2): empty"]}, "charge_correction_eV": 0.75, "nearest_atoms": ["S 0.38 -0.22 0.81", "B -0.38 0.22 -0.91", "S 1.03 -0.60 -1.88", "S -0.56 2.09 -1.44", "S -2.09 -0.56 -1.44", "W 0.97 -2.40 -0.16", "W 2.57 0.36 -0.17", "S -0.56 2.31 1.62", "S -2.28 -0.67 1.62", "S 2.51 -3.23 1.46", "S 4.05 -0.56 1.46", "S 2.56 2.13 1.50", "S -0.56 -3.28 1.51", "W -2.13 3.14 0.14", "W -3.78 0.27 0.14", "W -2.23 -2.46 0.04", "W 1.01 3.16 0.04", "S 2.55 2.24 -1.60", "S -0.66 -3.33 -1.60"], "next_states_found": [{"higher_by_eV": {"HSE06": 0.05}, "net_spin_μB": 2, "structure": "One B lies 0.90 Å along the normal and 0.27 Å sideways from a site of W, with 4 S at 1.90 and 1.95 (×3) Å. From it, that site's other neighbours are 2 S at 3.29 Å. The sheet bends by 0.1 Å across the cell."}, {"higher_by_eV": {"HSE06": 0.26}, "net_spin_μB": 0, "structure": "One B lies 0.48 Å along the normal and 1.01 Å sideways from a site of W, with 3 S at 1.87 (×2) and 1.88 Å and 2 W at 2.31 and 2.61 Å. From it, that site's other neighbours are 3 S at 2.88, 3.13 and 3.71 Å. The sheet bends by 0.2 Å across the cell."}]}, {"charge": 0, "method": "HSE06", "net_spin_μB": 1, "structure": "One S lies 0.76 Å inwards and 0.73 Å sideways from a site of S, with 1 B at 1.91 Å and 2 W at 2.46 Å. One B lies 0.94 Å along the normal and 0.23 Å sideways from a site of W, with 4 S at 1.90 (×2) and 1.94 (×2) Å. From it, that site's other neighbours are 2 S at 3.27 Å. Those two sites are 2.40 Å apart.", "largest_moments_μB": ["W 0.33", "W 0.32", "W 0.11", "W -0.10", "W -0.10", "W 0.10", "S 0.05"], "Bader_charges_e": ["S -0.84", "B +1.59"], "one_electron_levels_in_the_gap_eV": {"HSE06": ["0.06: up, filled, 64% on W, 35% on S", "0.30: up, filled, 64% on W, 35% on S", "1.23: up, empty, 54% on W, 45% on S", "0.37: down, filled, 64% on W, 34% on S", "1.08: down, empty, 63% on W, 35% on S", "1.24: down, empty, 51% on S, 47% on W"], "r²SCAN+rVV10 with spin–orbit coupling": ["0.12: filled", "0.20: filled", "0.55: empty", "0.66: empty", "0.71: empty"]}, "nearest_atoms": ["S 0.37 -0.22 0.76", "B -0.37 0.22 -0.95", "S 1.06 -0.61 -1.89", "S -0.52 2.08 -1.46", "S -2.06 -0.59 -1.46", "W 0.98 -2.42 -0.16", "W 2.58 0.36 -0.16", "S -2.22 -0.69 1.60", "S -0.51 2.27 1.60", "S 2.53 -3.25 1.46", "S 4.08 -0.57 1.46", "S 2.59 2.11 1.51", "S -0.53 -3.30 1.51", "W -3.73 0.27 0.13", "W -2.10 3.10 0.13", "W -2.18 -2.48 0.02", "W 1.05 3.13 0.02", "S 2.59 2.22 -1.61", "S -0.63 -3.36 -1.61"], "next_states_found": [{"higher_by_eV": {"HSE06": 0.18}, "net_spin_μB": 3, "structure": "One B lies 0.82 Å along the normal and 0.30 Å sideways from a site of W, with 4 S at 1.90, 1.94 (×2) and 1.97 Å. From it, that site's other neighbours are 2 S at 3.29 Å. The sheet bends by 0.2 Å across the cell."}, {"higher_by_eV": {"HSE06": 0.19}, "net_spin_μB": 1, "structure": "One B lies 0.49 Å along the normal and 0.97 Å sideways from a site of W, with 3 S at 1.86 Å and 2 W at 2.33 and 2.64 Å. From it, that site's other neighbours are 3 S at 2.89, 3.09 and 3.64 Å."}]}, {"charge": -1, "method": "HSE06", "net_spin_μB": 0, "structure": "One S lies 0.74 Å inwards and 0.75 Å sideways from a site of S, with 1 B at 1.92 Å and 2 W at 2.46 Å. One B lies 0.92 Å along the normal and 0.20 Å sideways from a site of W, with 4 S at 1.90 and 1.93 (×3) Å. From it, that site's other neighbours are 2 S at 3.24 Å. Those two sites are 2.40 Å apart.", "Bader_charges_e": ["S -0.83", "B +1.61"], "one_electron_levels_in_the_gap_eV": {"HSE06": ["0.32: filled, 64% on W, 34% on S", "0.60: filled, 64% on W, 35% on S", "1.43: empty, 51% on S, 48% on W"], "r²SCAN+rVV10 with spin–orbit coupling": ["0.15 (×2): filled", "0.45 (×2): filled", "0.86 (×2): empty"]}, "charge_correction_eV": 0.8, "nearest_atoms": ["S 0.38 -0.22 0.77", "B -0.38 0.22 -0.93", "S 1.04 -0.60 -1.88", "S -0.50 2.07 -1.46", "S -2.05 -0.60 -1.46", "W 0.94 -2.42 -0.16", "W 2.57 0.40 -0.16", "S -0.48 2.25 1.59", "S -2.19 -0.71 1.59", "S 2.53 -3.25 1.45", "S 4.08 -0.56 1.45", "S 2.63 2.11 1.52", "S -0.52 -3.33 1.52", "W -3.71 0.23 0.13", "W -2.05 3.10 0.13", "W -2.14 -2.52 0.00", "W 1.11 3.11 0.00", "S 2.64 2.23 -1.63", "S -0.61 -3.40 -1.63"], "next_states_found": [{"higher_by_eV": {"HSE06": 0.13}, "net_spin_μB": 2, "structure": "One B lies 0.88 Å along the normal and 0.28 Å sideways from a site of W, with 4 S at 1.90 and 1.94 (×3) Å. From it, that site's other neighbours are 2 S at 3.26 Å."}, {"higher_by_eV": {"HSE06": 0.29}, "net_spin_μB": 0, "structure": "One B lies 0.50 Å along the normal and 0.95 Å sideways from a site of W, with 3 S at 1.86 Å and 2 W at 2.35 and 2.66 Å. From it, that site's other neighbours are 3 S at 2.91, 3.02 and 3.57 Å."}]}, {"charge": -2, "method": "HSE06", "net_spin_μB": 1, "structure": "One B lies 0.85 Å along the normal and 0.25 Å sideways from a site of W, with 4 S at 1.90 and 1.93 (×3) Å. From it, that site's other neighbours are 2 S at 3.24 Å.", "largest_moments_μB": ["W 0.24", "W 0.24", "S 0.12", "S 0.12", "W 0.06", "W 0.06"], "Bader_charges_e": ["B +1.61"], "one_electron_levels_in_the_gap_eV": {"HSE06": ["0.01: up, filled, 53% on S, 46% on W", "0.49: up, filled, 64% on W, 33% on S", "0.77: up, filled, 62% on W, 37% on S", "0.99: up, filled, 52% on S, 46% on W", "0.20: down, filled, 70% on S, 29% on W", "0.54: down, filled, 62% on W, 35% on S", "0.88: down, filled, 58% on W, 41% on S", "1.78: down, empty, 51% on W, 48% on S"], "r²SCAN+rVV10 with spin–orbit coupling": ["0.05: filled", "0.31: filled", "0.37: filled", "0.62: filled", "0.69: filled", "0.80: filled", "1.17: empty"]}, "charge_correction_eV": 3.19, "nearest_atoms": ["B 0.00 0.00 -0.85", "S 0.80 -0.46 0.85", "S 1.39 -0.80 -1.86", "S -0.17 1.84 -1.41", "S -1.68 -0.77 -1.40", "S -0.16 2.07 1.64", "S -1.87 -0.90 1.64", "W 1.31 -2.63 -0.15", "W 2.93 0.18 -0.15", "W -1.75 2.89 0.13", "W -3.38 0.07 0.13", "W 1.43 2.92 0.03", "W -1.81 -2.70 0.03", "S 2.96 2.03 -1.61", "S -0.28 -3.58 -1.61"]}], "lowest_neutral_shapes_of_the_search": [{"method": "r²SCAN+rVV10, roughly, in the small cell", "above_the_lowest_eV": 0.0, "net_spin_μB": 1, "structure": "One S lies 0.76 Å inwards and 0.73 Å sideways from a site of S, with 1 B at 1.92 Å and 2 W at 2.47 Å. One B lies 0.94 Å along the normal and 0.24 Å sideways from a site of W, with 4 S at 1.92 (×2) and 1.94 (×2) Å. From it, that site's other neighbours are 2 S at 3.28 and 3.30 Å. Those two sites are 2.40 Å apart."}, {"method": "r²SCAN+rVV10, roughly, in the small cell", "above_the_lowest_eV": 0.25, "net_spin_μB": 1, "structure": "One B lies 0.51 Å along the normal and 0.96 Å sideways from a site of W, with 3 S at 1.86 Å and 2 W at 2.35 and 2.67 Å. From it, that site's other neighbours are 3 S at 2.94, 3.05 and 3.64 Å."}, {"method": "r²SCAN+rVV10, roughly, in the small cell", "above_the_lowest_eV": 0.34, "net_spin_μB": 3, "structure": "One B lies 1.41 Å along the normal from a site of W, with 3 S at 1.83 Å. From it, that site's other neighbours are 3 S at 3.43 Å."}], "run_times": ["r²SCAN+rVV10 single point in our DFT code (48 atoms): 13 s on 4 vCPUs (AMD EPYC).", "r²SCAN+rVV10 rough relaxations of the search, up to eight in turn, in our DFT code, 18 runs (48 atoms): 103 to 1,535 s each on 4 vCPUs (AMD EPYC 9755).", "relaxations with a learned potential, and not DFT (48 atoms): 3 s on one shared H100.", "r²SCAN+rVV10 single point in our DFT code, 6 runs (108 atoms): 21 to 128 s each on 16 vCPUs (AMD EPYC, AMD EPYC 9755, Intel Xeon 6975P-C).", "r²SCAN+rVV10 relaxation in our DFT code, 15 runs (108 atoms): 78 to 184 s each on 16 vCPUs (AMD EPYC 9755, Intel Xeon 6975P-C).", "HSE06 single point in our DFT code (108 atoms): 15 s on one H200.", "HSE06 relaxation in our DFT code, 13 runs (108 atoms): 11 to 21 s each on one H100.", "HSE06 search for a lower electronic state in our DFT code, 4 runs (108 atoms): 31 to 58 s each on one H100.", "r²SCAN+rVV10 search for a lower electronic state in our DFT code, 4 runs (108 atoms): 345 to 1,182 s each on 16 vCPUs (AMD EPYC 9755).", "screened hybrid single point in our DFT code (108 atoms): 20 s on one H200.", "screened hybrid single point with a search for a lower electronic state in our DFT code, 4 runs (108 atoms): 33 to 75 s each on one H100.", "rev-vdW-DF2 single point in our DFT code (108 atoms): 19 s on 16 vCPUs (AMD EPYC).", "rev-vdW-DF2 relaxation with a search for a lower electronic state in our DFT code, 4 runs (108 atoms): 65 to 233 s each on 16 vCPUs (AMD EPYC 9755, Intel Xeon 6975P-C).", "r²SCAN+rVV10 spin–orbit single point in our DFT code (108 atoms): 9 s on one H200.", "r²SCAN+rVV10 spin–orbit single point with a search for a lower electronic state in our DFT code, 4 runs (108 atoms): 15 to 40 s each on one H100."]}